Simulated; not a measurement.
{"formula": "Sr8In2Sn", "space_group": "Immm", "property": "plasma frequency and Fermi velocity", "method": {"name": "r²SCAN", "program": "The DFT code and BoltzTraP2 26.3.1", "known_error": "In our tests on 28 metals, its plasma frequencies missed the measured ones by 13% in the median and were mostly too high, most of all in the magnets Fe and FeSn, at 1.7 and 2.6 times the measured."}, "notes": ["BoltzTraP2 interpolated the bands from 93 irreducible k-points. The sums over the Fermi surface are at 300 K, without spin–orbit coupling. The plasma frequency is Drude's, unscreened. All electrons are taken to have one mean free path λ, which isn't calculated. Correlations that make electrons heavier are left out.", "These are the figures of the magnetic order that is given, and can change much with that order."], "caution": "The crystal's structure or ground state is in some doubt; see the notes after the results.", "structure": {"cell": {"a": 5.651, "b": 9.043, "c": 16.97}, "sites": [["Sr", "4g", 0, 0.3068, 0], ["Sr", "4i", 0, 0, 0.149], ["Sr", "8l", 0, 0.2208, 0.3421], ["In", "4j", 0.5, 0, 0.3107], ["Sn", "2b", 0, 0.5, 0.5]], "relaxed_in": "r²SCAN", "starting_structure": "a calculated one from the Alexandria database"}, "values": {"plasma_frequency_eV": 1.77, "rms_fermi_velocity_1e5_m_per_s": 3.81, "resistivity_times_mean_free_path_1e-16_ohm_m2": 62.1, "lowest_plasma_frequency_eV": 1.23, "highest_plasma_frequency_eV": 2.25, "resistivity_times_mean_free_path_along_best_axis_1e-16_ohm_m2": 40.8, "resistivity_times_mean_free_path_along_worst_axis_1e-16_ohm_m2": 127, "spin_polarisation_of_current_percent": 33}, "ground_state": {"method": "r²SCAN", "program": "dft", "energy_above_hull_meV_per_atom": 98, "magnetic_order": "ferromagnetic", "kind_of_order_is_decided_in_this_method": false}, "notes_on_the_results": {"notes": ["The plasma frequency is 2.25 eV along b, 1.70 along a and 1.23 along c, with a root mean square of 1.77.", "The resistivity times λ is 40.8 × 10⁻¹⁶ Ω m² along b, 62.8 along a and 127 along c, with a harmonic mean of 62.1.", "The mean plasma frequency is 1.45 eV for the majority spin and 1.02 eV for the minority spin, which add in squares. In these sums the two spins have 0.17 and 0.16 states per eV and atom, with root-mean-square velocities of 4.34 and 3.15 × 10⁵ m/s. With one relaxation time, the current's spin polarisation is 33%, in favour of the majority spin.", "The remaining notes are on the crystal's structure and ground state.", "Another structure of this formula, one from Alexandria in space group C2/m, lies 70 meV per atom below the crystal.", "DFT often gives a metal weak moments that the real one lacks, so this one's may not be real."]}, "run_times": {"this_property": ["r²SCAN single point with band energies, 3 runs (11 atoms, 243 k-points, spin-polarised): from 53 s (bands at 42 k-points) to 2.0 min (bands at 320 k-points) on 16 vCPUs (Intel Xeon), summing to 3.8 min.", "BoltzTraP2, band interpolation and Boltzmann transport, 2 runs (11 atoms): 3 s (16 bands, 93 irreducible k-points) and 4 s (15 bands, 42 irreducible k-points) on 4 vCPUs (Intel Xeon).", "Together these used 62 vCPU-minutes."]}}